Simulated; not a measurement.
{"formula": "Rb2KNaPb4", "space_group": "Cmcm", "property": "relaxed structure and formation energy", "method": {"name": "r²SCAN", "program": "our DFT code", "known_error": "On alloys and other crystals with few anions or none in our tests, it missed measured formation enthalpies by 0.05 eV per atom and volumes by 1.5% on average. Its competing phases and elements may have used any of our builds. Put on one zero, their energies agreed within 0.13 meV per atom in nine of ten, but about one magnetic run in fifty ended in another state."}, "notes": ["A learned potential took the relaxation's first steps, and DFT finished it. No distortion of lower symmetry was looked for, except any that an order of spins or orbitals brings, so the crystal may be unstable against one.", "The values with spin–orbit coupling rest on a further run, with no atom moved. All the others leave it out. In our tests on six compounds, our DFT code and VASP differed by 0.01 eV per atom on average in the coupling's effect on the formation energy.", "The hull is built from a list of measured and predicted phases of these elements, in the same method. Most of those were relaxed by a learned potential and then loosely by DFT, which in a few left the potential's cell as it was.", "Without spin–orbit coupling, which lowers free atoms of Tl, Pb, Bi and Po, the cohesive energy is too high.", "A label such as Pb1 counts that element's sites, in the structure's order.", "Our list of phases has no other structure of this formula, so none was compared.", "Without spin–orbit coupling, the gap in r²SCAN of a compound of Pb, Bi or Po can be far wider than the real one, as it is in PbTe and Bi₂Te₃."], "caution": "Some of these results are doubtful; see the notes after them.", "values": {"formation_energy_eV_per_atom": -0.342, "energy_above_hull_meV_per_atom": 9, "cohesive_energy_eV_per_atom": 2.18, "band_gap_eV": 0.44, "gap_is_direct": false, "least_direct_gap_eV": 0.76, "density_g_per_cm3": 5.34, "volume_Å3_per_atom": 41.27, "magnetic_order": "none", "formation_energy_with_spin_orbit_eV_per_atom": -0.367, "band_gap_with_spin_orbit_eV": 0.51, "least_direct_gap_with_spin_orbit_eV": 0.7, "dimensions_of_bonding": 3, "is_polar": false, "nearest_neighbours_Å": {"Pb–Pb": 3.07, "Na–Pb": 3.28, "Rb–Pb": 3.68, "K–Pb": 3.91}, "neighbours": {"Rb": "7 Pb at 3.68 to 4.14 Å, 2 Rb at 4.01 and 4.16 Å, 2 Na at 4.07 Å and 3 K (1 at 4.11 and 2 at 4.75 Å)", "K": "8 Pb (2 at 3.91, 2 at 4.05 and 4 at 4.06 Å) and 6 Rb (2 at 4.11 and 4 at 4.75 Å)", "Na": "6 Pb (2 at 3.28 and 4 at 3.29 Å) and 4 Rb at 4.07 Å", "Pb1": "3 Pb (1 at 3.07 and 2 at 3.11 Å), 1 Na at 3.28 Å, 3 Rb (1 at 3.68 and 2 at 4.14 Å) and 3 K (1 at 4.05 and 2 at 4.06 Å)", "Pb2": "3 Pb (2 at 3.11 and 1 at 3.27 Å), 2 Na at 3.29 Å, 1 K at 3.91 Å and 4 Rb (2 at 3.96 and 2 at 3.99 Å) [1 more Pb at 3.82 Å]"}, "lowest_mixture_of_other_formulas": [{"formula": "Rb3NaPb4", "space_group": "Cmcm", "share_of_atoms": 0.667, "formation_energy_eV_per_atom": -0.355, "structure_is_by_analogy": true}, {"formula": "KPb", "space_group": "I4_1/acd", "share_of_atoms": 0.25, "formation_energy_eV_per_atom": -0.368, "structure_is_from": "the Materials Project"}, {"formula": "NaPb", "space_group": "I4_1/acd", "share_of_atoms": 0.083, "formation_energy_eV_per_atom": -0.273, "structure_is_from": "the Materials Project"}], "energy_above_that_mixture_meV_per_atom": 9}, "structure": {"cell": {"a": 7.093, "b": 17.239, "c": 10.8}, "sites": [["Rb", "8f", 0, 0.3894, 0.0575], ["K", "4c", 0, 0.7508, 0.25], ["Na", "4a", 0, 0, 0], ["Pb", "8f", 0, 0.1781, 0.1078], ["Pb", "8g", 0.2306, 0.053, 0.25]], "relaxed_in": "r²SCAN", "before_relaxation": {"source": "a calculated one, made by putting other elements into a structure from the Materials Project or the Crystallography Open Database and relaxing it with the learned potential PET-OMat", "space_group": "Cmcm", "cell": {"a": 7.25, "b": 17.533, "c": 10.989}, "sites": [["Rb", "8f", 0, 0.389, 0.0542], ["K", "4c", 0, 0.7519, 0.25], ["Na", "4a", 0, 0, 0], ["Pb", "8f", 0, 0.1785, 0.1074], ["Pb", "8g", 0.227, 0.0523, 0.25]]}}, "notes_on_the_results": {"notes": ["With a gap as narrow as this crystal's, r²SCAN can put the wrong valley lowest, as it does in Ge.", "The formation energy is relative to bcc Rb, bcc K, bcc Na and fcc Pb.", "No moments survive from a start with parallel spins.", "The band gap is indirect, from a point near k = (0.5, 0, 0) to a point near k = (0, 1, 0.42). The least direct gap lies at a point near k = (0.5, 0.5, 0.1). Here k is in the reciprocal axes of the conventional cell.", "Spin–orbit coupling changes the gap by at most a third, and on average narrows the direct gaps by under a third of the least one, so the bands are taken not to be inverted by it."]}, "run_times": {"relaxation_and_ground_state": ["The learned potential PET-MAD, first guess at the structure, which DFT may not use (16 atoms): 9 s on 4 vCPUs (Intel Xeon).", "Our DFT code, r²SCAN single point, 2 runs (16 atoms, 24 k-points): 20 s and 56 s (spin-polarised) on 4 vCPUs (Intel Xeon).", "Our DFT code, r²SCAN relaxation, 2 runs (16 atoms): 17 s (45 k-points, 7 steps) and 27 s (72 k-points, 5 steps) on 16 vCPUs (Intel Xeon).", "Our DFT code, r²SCAN single point with band energies, 3 runs (16 atoms, 45 k-points): from 12 s (bands at 16 k-points) to 16 s (bands at 47 k-points) on 16 vCPUs (Intel Xeon), summing to 41 s.", "Our DFT code, r²SCAN+SOC single point with band energies, 2 runs (16 atoms, 24 k-points): 32 s (with a search for the band edges over many further k-points) and 42 s (bands at 12 k-points) on 16 vCPUs (Intel Xeon).", "Together these used 48 vCPU-minutes."]}}